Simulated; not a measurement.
{"formula": "Sr2Cu2ZnO2Se2", "space_group": "I4/mmm", "property": "Seebeck coefficient against doping and temperature", "of": {"carriers": "electrons"}, "method": {"name": "Boltzmann equation at a constant relaxation time, on r²SCAN's bands with spin–orbit coupling", "program": "The DFT code and BoltzTraP2 26.3.1", "known_error": "In our only tests with gaps over 1 eV in r²SCAN, on three oxides and TiCoSb, whose gaps reach 2.2 eV, it fell short of all 14 measured coefficients, typically by a third. Our checks add no k-points between the lines that a note describes, so a value can occasionally be off by several times what they show, above all where many bands cross near an edge, as in a supercell."}, "notes": ["Each mass is that of one parabolic band with as many electrons and the same conductivity or Seebeck coefficient.", "The values without an axis are for grains of all orientations side by side.", "While one sign of carrier conducts, the coefficient depends on how the relaxation time changes with energy, and not on its length. The second set of values has scattering in proportion to the density of states, which in doped crystals missed measurements by more, nearly always falling short, and sometimes had the wrong sign.", "The highest power factor is sought among the dopings of 10¹⁷ to 10²¹ per cm³ that give the coefficient the carriers' own sign, and leave the Fermi level within 0.5 eV of the gap.", "Doping only moves the Fermi level in the static crystal's bands, which is crude at 10²¹ per cm³. Phonon drag and polarons are left out, and whether the crystal can be so doped or so heated isn't calculated.", "The remaining notes are on the crystal's structure and ground state.", "r²SCAN binds monovalent Cu in oxides too weakly against divalent Cu and the metal, by about 0.1 eV for each Cu atom in our test against measurement. So it makes Cu₂O unstable against CuO and Cu, though the real one is stable.", "r²SCAN puts Cu's and Ag's filled d levels too high, so such a compound's gap is typically 0.6 to 1.1 eV too narrow, and can close."], "caution": "Some of these results are doubtful; see the notes after them.", "values": {"net_doping_per_cm3": [1e+18, 1e+19, 1e+20, 1e+21], "seebeck_coefficient_microvolt_per_K": {"300 K": [-277, -110, -30, null], "600 K": [-369, -183, -59, null], "900 K": [-424, -234, -87, null]}, "seebeck_coefficient_with_scattering_by_density_of_states_microvolt_per_K": {"300 K": [-230, -73, -11, null], "600 K": [-315, -134, -24, null], "900 K": [-366, -178, -40, null]}, "seebeck_coefficient_by_axis_microvolt_per_K": {"a": {"300 K": [-277, -109, -30, null], "600 K": [-368, -182, -59, null], "900 K": [-422, -233, -86, null]}, "c": {"300 K": [-278, -111, -30, null], "600 K": [-370, -184, -60, null], "900 K": [-426, -235, -87, null]}}, "conductivity_over_relaxation_time_1e18_per_ohm_m_s": {"300 K": [0.15, 1.4, 11, null], "600 K": [0.14, 1.3, 11, null], "900 K": [0.13, 1.2, 10, null]}, "conductivity_over_relaxation_time_by_axis_1e18_per_ohm_m_s": {"a": {"300 K": [0.14, 1.3, 10, null], "600 K": [0.13, 1.2, 9.9, null], "900 K": [0.12, 1.2, 9.6, null]}, "c": {"300 K": [0.16, 1.6, 12, null], "600 K": [0.15, 1.5, 12, null], "900 K": [0.14, 1.4, 12, null]}}, "undoped_seebeck_coefficient_microvolt_per_K": {"600 K": -683, "900 K": -454}, "undoped_seebeck_coefficient_with_scattering_by_density_of_states_microvolt_per_K": {"600 K": -913, "900 K": -602}, "undoped_seebeck_coefficient_by_axis_microvolt_per_K": {"a": {"600 K": -544, "900 K": -354}, "c": {"600 K": -968, "900 K": -659}}, "undoped_conductivity_over_relaxation_time_1e18_per_ohm_m_s": {"600 K": 0.00014, "900 K": 0.0088}, "undoped_conductivity_over_relaxation_time_by_axis_1e18_per_ohm_m_s": {"a": {"600 K": 0.00014, "900 K": 0.0089}, "c": {"600 K": 0.00013, "900 K": 0.0087}}, "undoped_carriers_of_each_sign_per_cm3": {"600 K": 860000000000000.0, "900 K": 6e+16}, "fermi_level_above_the_conduction_band_bottom_eV": {"300 K": [-0.01, 0.08, 0.36, null], "600 K": [-0.09, 0.05, 0.35, null], "900 K": [-0.19, 0.01, 0.33, null]}, "conductivity_mass_in_electron_masses": {"300 K": [0.19, 0.2, 0.26, null], "600 K": [0.21, 0.21, 0.26, null], "900 K": [0.22, 0.23, 0.27, null]}, "seebeck_mass_in_electron_masses": {"300 K": [0.18, 0.19, 0.21, null], "600 K": [0.19, 0.19, 0.22, null], "900 K": [0.2, 0.2, 0.22, null]}, "highest_power_factor_over_relaxation_time_1e10_W_per_m_K2_s": {"300 K": 1.7, "600 K": 4.7, "900 K": 8.5}, "doping_at_that_power_factor_per_cm3": {"300 K": 7e+18, "600 K": 2e+19, "900 K": 4e+19}, "seebeck_coefficient_at_that_power_factor_microvolt_per_K": {"300 K": -136, "600 K": -134, "900 K": -133}, "gap_of_these_bands_eV": 1.1}, "structure": {"cell": {"a": 4.051, "c": 18.444}, "sites": [["Sr", "4e", 0, 0, 0.4121], ["Cu", "4d", 0, 0.5, 0.25], ["Zn", "2a", 0, 0, 0], ["O", "4c", 0, 0.5, 0], ["Se", "4e", 0, 0, 0.1699]], "relaxed_in": "r²SCAN", "starting_structure": "a calculated one from the Alexandria database"}, "ground_state": {"method": "r²SCAN", "program": "dft", "energy_above_hull_meV_per_atom": 20, "magnetic_order": "none"}, "notes_on_the_results": {"notes": ["The bands have a gap of 1.10 eV, against a gap of 1.15 eV without spin–orbit coupling.", "Within 0.3 eV of their bottom, the conduction bands have minima at Γ (one valley).", "The sums count the calculated bands' states within 1.2 eV of the band edges, with BoltzTraP2's limit on the Fermi function's argument (fd._FD_XMAX) set to 60. For the second set, our script finds the mean squared velocity at each energy in bins of 0.005 meV, on up to eight randomly shifted k-meshes.", "BoltzTraP2 interpolated the bands from 271 k-points that symmetry leaves distinct, and misses further points near the edges by about 1 meV. The crystal's lattice planes lie up to 9.2 Å apart, so each k-point near a band edge was put on a line of 12 across the zone, at right angles to those planes. As a check, the sums were repeated with lines of half as many, and with a Fourier series that is smoother from one line to the next, each time with other random shifts. That changes the given tables of Seebeck coefficients and conductivities by 3% or less, with a coefficient's size taken as at least 86 μV/K and at most 500.", "The undoped values hang on the gap, and the coefficient above all on the assumption that electrons and holes have the same relaxation time. At 600 and 900 K they hold only for a perfect crystal, since a real one's defects can outnumber so few carriers. At 300 K so few carriers cross the gap that they aren't given.", "A null Seebeck coefficient at one doping is where the Fermi level would lie over 0.5 eV beyond the gap, which wasn't calculated."]}, "run_times": {"this_property": ["r²SCAN+SOC single point with band energies, 3 runs (9 atoms, 64 k-points): from 8 s (bands at 68 k-points) to 11 s (bands at 40 k-points) on 16 vCPUs, summing to 29 s.", "r²SCAN+SOC single point with band energies (9 atoms, 64 k-points, bands at 3 k-points): 20 s on 4 vCPUs (Intel Xeon).", "r²SCAN+SOC single point with band energies (9 atoms, 64 k-points, bands at 160 k-points): 54 s on 4 vCPUs (Intel Xeon).", "BoltzTraP2, band interpolation and Boltzmann transport, 3 runs (9 atoms, 5 bands): from 22 s to 31 s (both of those: 271 irreducible k-points) on 4 vCPUs (AMD EPYC), summing to 79 s.", "BoltzTraP2, band interpolation and search for valleys (9 atoms, 5 bands, 117 irreducible k-points): 7 s on 4 vCPUs (AMD EPYC).", "Together these used 18 vCPU-minutes."]}}